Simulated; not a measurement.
{"formula": "Ag3Sc3TiTe8", "space_group": "R-3m", "property": "relaxed structure and formation energy", "method": {"name": "r²SCAN+rVV10", "program": "dft"}, "notes": ["A learned potential took the relaxation's first steps, and DFT finished it. No distortion of lower symmetry was looked for, except any that an order of spins or orbitals brings, so the crystal may be unstable against one.", "The hull is built from a list of measured and predicted phases of these elements, in the same method. Most of those were relaxed by a learned potential and then loosely by DFT, which in a few left the potential's cell as it was.", "In our tests the cohesive energies of 22 transition metals missed by 0.4 eV per atom on average, and a compound carries its elements' errors in proportion.", "A label such as Te1 counts that element's sites, in the structure's order.", "Our list of phases has no other structure of this formula, so none was compared.", "r²SCAN+rVV10 puts Cu's and Ag's filled d levels too high, so such a compound's gap is typically 0.6 to 1.1 eV too narrow, and can close."], "caution": "Some of these results are doubtful; see the notes after them.", "structure": {"cell": {"a": 8.207, "c": 21.209}, "sites": [["Ag", "9d", 0.5, 0, 0.5], ["Sc", "9e", 0.5, 0, 0], ["Ti", "3a", 0, 0, 0], ["Te", "6c", 0, 0, 0.2524], ["Te", "18h", 0.1616, 0.8384, 0.0781]], "relaxed_in": "r²SCAN+rVV10", "before_relaxation": {"source": "a calculated one from the Alexandria database", "space_group": "R-3m", "cell": {"a": 8.219, "c": 21.671}, "sites": [["Ag", "9d", 0.5, 0, 0.5], ["Sc", "9e", 0.5, 0, 0], ["Ti", "3a", 0, 0, 0], ["Te", "6c", 0, 0, 0.2528], ["Te", "18h", 0.161, 0.839, 0.0773]]}}, "values": {"formation_energy_eV_per_atom": -0.834, "energy_above_hull_meV_per_atom": 77, "cohesive_energy_eV_per_atom": 3.97, "band_gap_eV": 0.0, "states_at_fermi_level_per_eV_per_atom": 0.06, "unenhanced_sommerfeld_coefficient_mJ_per_K2_per_mol_of_atoms": 0.14, "density_g_per_cm3": 6.15, "volume_Å3_per_atom": 27.49, "magnetic_order": "none", "formation_energy_with_spin_orbit_eV_per_atom": -0.826, "band_gap_with_spin_orbit_eV": 0.0, "states_at_fermi_level_with_spin_orbit_per_eV_per_atom": null, "dimensions_of_bonding": 3, "is_polar": false, "nearest_neighbours_Å": {"Ti–Te": 2.83, "Sc–Te": 2.92, "Ag–Te": 2.99}, "neighbours": {"Ag": "6 Te (2 at 2.99 and 4 at 3.00 Å) [AgTe₆ octahedron, angles 83 to 97°]", "Sc": "6 Te (4 at 2.92 and 2 at 2.93 Å) [ScTe₆ octahedron]", "Ti": "6 Te at 2.83 Å [TiTe₆ octahedron]", "Te1": "3 Sc at 2.93 Å and 3 Ag at 2.99 Å", "Te2": "1 Ti at 2.83 Å, 2 Sc at 2.92 Å and 2 Ag at 3.00 Å"}, "lowest_mixture_of_other_formulas": [{"formula": "Sc2Te3", "space_group": "Fddd", "share_of_atoms": 0.5, "formation_energy_eV_per_atom": -1.442, "structure_is_from": "the Materials Project"}, {"formula": "Ag2Te", "space_group": "P2_1/c", "share_of_atoms": 0.3, "formation_energy_eV_per_atom": -0.081, "structure_is_from": "the Materials Project"}, {"formula": "TiTe2", "space_group": "P-3m1", "share_of_atoms": 0.2, "formation_energy_eV_per_atom": -0.83, "structure_is_from": "the Materials Project"}], "energy_above_that_mixture_meV_per_atom": 77}, "notes_on_the_results": {"notes": ["The values with spin–orbit coupling rest on a further run, with no atom moved. All the others leave it out. The states vary steeply with energy near the Fermi level, so their average can be far from the density at that level itself.", "The states at the Fermi level are averaged over about 0.1 eV. Its bands overlap so little that this average may be what gives it most of them, so they and the Sommerfeld coefficient are only rough.", "Through its 6 Te, Ag shares edges with 4 Ag, 4 Sc and 2 Ti, and corners with 6 Sc. Through its 6 Te, Sc shares edges with 4 Ag, 4 Sc and 2 Ti, and corners with 6 Ag. Through its 6 Te, Ti shares edges with 6 Ag and 6 Sc.", "The formation energy is relative to fcc Ag, hcp Sc (ferromagnetic in r²SCAN+rVV10, unlike the real metal; the moments lower that metal by about 40 meV per Sc atom), ω-Ti (lower in r²SCAN+rVV10 than its usual form) and trigonal Te.", "No lower state came from starting with parallel or opposed spins.", "It has no gap, as the valence and conduction bands overlap, by at least 0.07 eV.", "With spin–orbit coupling it has no gap, as the valence and conduction bands overlap by at least 0.15 eV. Without it there is none, as they overlap by at least 0.07 eV. The two overlaps come from different k-points, so a change in them needn't all be the coupling's."], "on_the_method": {"known_error": "On compounds with a large volume per atom in our tests, it missed measured formation enthalpies by 0.06 eV per atom and volumes by 1.7% on average. Its competing phases and elements may have used any of our builds. Put on one zero, their energies agreed within 0.13 meV per atom in nine of ten, but about one magnetic run in fifty ended in another state."}}, "run_times": {"relaxation_and_ground_state": ["The learned potential PET-MAD, first guess at the structure, which DFT may not use (15 atoms): 18 s on 4 vCPUs (AMD EPYC).", "r²SCAN+rVV10 single point, 4 runs (15 atoms): from 14 s (98 k-points, light settings) to 29 s (3×3×3 k-mesh, spin-polarised) on 4 vCPUs (AMD EPYC), summing to 74 s.", "r²SCAN+rVV10 single point, 6 runs: from 10 s (15 atoms, 6×6×6 k-mesh) to 36 s (30 atoms, 64 k-points, spin-polarised, light settings) on 16 vCPUs (AMD EPYC), summing to 1.9 min.", "r²SCAN+rVV10 relaxation (15 atoms, 98 k-points, 6 steps): 14 s on 16 vCPUs (AMD EPYC).", "r²SCAN+rVV10 single point (15 atoms, 108 k-points, spin-polarised, light settings): 16 s on 16 vCPUs (AMD EPYC).", "r²SCAN+rVV10 single point with band energies, 3 runs (15 atoms, 5×5×5 k-mesh): from 14 s (bands at 12 k-points) to 24 s (bands at 209 k-points) on 16 vCPUs (AMD EPYC), summing to 60 s.", "r²SCAN+rVV10 single point with density of states (15 atoms, 4×4×4 k-mesh, 8×8×8 k-mesh for the density of states): 16 s on 16 vCPUs (AMD EPYC).", "r²SCAN+rVV10+SOC single point with density of states (15 atoms, 4×4×4 k-mesh, 8×8×8 k-mesh for the density of states): 39 s on 16 vCPUs (AMD EPYC).", "r²SCAN+rVV10+SOC single point with band energies (15 atoms, 4×4×4 k-mesh, bands at 8 k-points): 21 s on 16 vCPUs (AMD EPYC).", "Together these used 81 vCPU-minutes."]}}